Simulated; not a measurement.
{"formula": "BaAu2SiSe4", "space_group": "I222", "property": "band gap", "method": {"name": "HSE06, without phonons or spin–orbit coupling, but for the values that name the coupling", "program": "dft", "known_error": "In our tests on 150 semiconductors to which it gave 1 to 4 eV, HSE06 missed the measured gap by 0.3 eV on average, and was up to about 1 eV too narrow in ionic ones."}, "notes": ["The change that spin–orbit coupling makes to the gap is from HSE06 made self-consistent with it.", "Coordinates of k are in the reciprocal axes of the conventional cell."], "structure": {"cell": {"a": 6.599, "b": 7.921, "c": 8.252}, "sites": [["Ba", "2a", 0, 0, 0], ["Au", "4j", 0, 0.5, 0.1762], ["Si", "2c", 0, 0, 0.5], ["Se", "8k", 0.1929, 0.1739, 0.6605]], "relaxed_in": "r²SCAN+rVV10", "starting_structure": "a calculated one, made by putting other elements into a structure from the Materials Project or the Crystallography Open Database and relaxing it with the learned potential PET-OMat"}, "values": {"band_gap_eV": 1.36, "gap_type": "indirect", "valence_top_at": "zone-boundary point k = (0, 0, 1)", "conduction_bottom_at": "Γ", "least_direct_gap_eV": 1.55, "least_direct_gap_at": "zone-boundary point k = (0, 0, 1)", "band_gap_with_spin_orbit_eV": 1.32, "least_direct_gap_with_spin_orbit_eV": 1.51}, "ground_state": {"method": "r²SCAN+rVV10", "program": "dft", "energy_above_hull_meV_per_atom": 26, "band_gap_eV": 0.9, "band_gap_with_spin_orbit_eV": 0.86, "magnetic_order": "none"}, "run_times": {"this_property": ["HSE06 single point (8 atoms, 4×4×4 k-mesh): 13 s on 16 vCPUs (AMD EPYC).", "HSE06 single point with band energies (8 atoms, 3×3×3 k-mesh, bands at 1 k-point): 20 s on 16 vCPUs (AMD EPYC).", "HSE06+SOC single point with band energies (8 atoms, 3×3×3 k-mesh, bands at 1 k-point): 1.7 min on 16 vCPUs (AMD EPYC).", "Together these used 35 vCPU-minutes."]}}